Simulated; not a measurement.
{"formula": "RbBrF6", "space_group": "R-3m", "property": "point defect", "of": {"defect": "Rb vacancy"}, "method": {"name": "r²SCAN supercell at one k-point, searched from several starting structures in PBEsol, corrected for its size, and set against HSE06's band edges", "program": "VASP 6.6.1, with our DFT code for the band edges and the permittivity, and pydefect 0.10.1 for the correction"}, "notes": ["Charges from +1 to −1 were calculated, in a supercell of 64 atoms whose images lie 10.3 Å apart. There, at one mean-value k-point, away from Γ, VASP relaxed six defect structures with PBEsol, and then, with r²SCAN, the best at each charge that the defect held. A relaxation stops, often at its first step in the second functional, once it is predicted to gain under 4 meV more in the first or 8 meV in the second, and that gain is counted. One that runs out of steps may have up to 50 meV left. The size correction (after Kumagai and Oba) uses a static permittivity of 6.4 to 7.1 by axis.", "The remaining notes are on the crystal's structure and ground state.", "The gap of a halide in r²SCAN is typically 25 to 35% too narrow, by our tests."], "caution": "Some of these results are doubtful; see the notes after them.", "structure": {"cell": {"a": 7.761, "c": 7.575}, "sites": [["Rb", "3a", 0, 0, 0], ["Br", "3b", 0, 0, 0.5], ["F", "18h", 0.1127, 0.8873, 0.6469]], "relaxed_in": "r²SCAN", "starting_structure": "a calculated one from the Materials Cloud three-dimensional crystals database, as copied in the data set Massive Atomic Diversity"}, "values": {"stable_charges": null, "transition_levels": null, "formation_energy_with_fermi_level_at_valence_band_top_eV": null, "formation_energy_with_fermi_level_in_mid_gap_eV": null}, "ground_state": {"method": "r²SCAN", "program": "our DFT code", "energy_above_hull_meV_per_atom": 0, "magnetic_order": "none"}, "notes_on_the_results": {"notes": ["The band edges are HSE06's, by our DFT code, 5.2 eV apart. Aligned by the mean electrostatic potential, HSE06's valence-band top lies 0.58 eV below r²SCAN's, and its conduction-band bottom 0.36 eV above r²SCAN's, whose gap is 4.22 eV with the supercell's settings. Unless it is said below, a deep level stays put while those edges move, so its depth changes by that edge's shift.", "The defect's levels aren't settled, since at a charge of +1 and 0 a run didn't finish or didn't settle.", "The study goes on without counting those runs of the defect, so none of the numbers below is settled. That leaves no calculated state at a charge of +1 and 0, though one there may be stable. It may lie far lower, so any formation energy below may be far too high, and any charge beyond those that were calculated is a guess. As the Fermi level rises through the gap, the defect's charge goes from 0 to −1. (0/−1) isn't settled: at a charge of 0, the search for a trapped hole found only one that has at most a quarter of its orbital on any one atom, and whose depth this method can't give. Such a carrier can still be a small polaron that one atom shares with its neighbours. By r²SCAN or r²SCAN+rVV10, with the self-interaction taken out, most that we examined had over two thirds of their orbital on seven atoms. It isn't known whether the defect can turn positive.", "At a charge of −1, its 12 nearest F (at first 2.97 to 3.07 Å away) move about 0.05 Å outwards.", "Formation energy, not settled: 0.28 eV with the Fermi level in mid-gap (2.61 eV or less at the valence-band top and −2.30 eV at the conduction-band bottom), with a chemical potential, counted from the element at 0 K, of −5.06 eV for Rb, in equilibrium with Br₂ gas at 1000 K and 1 bar and solid RbBrF₄ from OQMD. By these energies the crystal can't form from Br₂ and F₂ at 1000 K and 1 bar (−1.08 eV for Br and −1.09 eV for F), so the growth that needs the least of those gases is taken, whether or not it is the best. Under the conditions that favour it least, it costs 0.39 eV more. Where the energy is below zero, the defect would form until it had moved the Fermi level.", "At a charge of +1 and 0 at least one starting structure didn't settle, or rearranged the whole cell, and is left out.", "These further numbers aren't settled. At a charge of 0 the search for a trapped hole found one that is bound by 1.92 eV, but only 20% of it lies on its leading atom. The distortion that traps the hole costs 1.31 eV, so that its light would peak at 1.92 eV.", "Another form of this crystal is 3 meV per atom lower, so this one may be unstable to a distortion that this supercell can't hold."], "on_the_method": {"known_error": "This sort of defect wasn't checked systematically, but donors' levels deeper than 0.1 eV were 0.4 eV from measured ones on average, and anion vacancies' 0.6 eV; formation energies were 0.5 eV off for Schottky and Frenkel pairs, nearly all in halides, and a like calculation of neutral oxygen vacancies was 0.8 eV off."}}, "run_times": {"this_property": ["Our DFT code, r²SCAN single point (8 atoms, 108 k-points): 5 s on 4 vCPUs (Intel Xeon).", "Our DFT code, HSE06 single point with band energies (8 atoms, 54 k-points, bands at 6 k-points): 28 s on 16 vCPUs (Intel Xeon).", "Our DFT code, r²SCAN single point with band energies (8 atoms, 175 k-points, bands at 4 k-points): 6 s on 4 vCPUs (Intel Xeon).", "Our DFT code, r²SCAN DFPT Γ-point phonons, permittivity and Born charges with their ground state (8 atoms, 108 k-points, further k-points of its own for the field's response): 13 s on 16 vCPUs (AMD EPYC).", "pydefect, finite-size charge corrections, 8 runs: 2 to 3 s each on 4 vCPUs, summing to 17 s.", "Its runs, timed or not, include those on the perfect crystal, and any on an element, but not those behind its hull of competing phases."]}}